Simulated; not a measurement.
{"formula": "CrPaOsO6", "space_group": "P-31c", "property": "Bader charges", "method": {"name": "r²SCAN+U (U = 1 eV on Cr), with Bader's analysis of the density", "program": "our DFT code", "known_error": "In our tests on over 100 crystals, our DFT code's and VASP's mean charges of an element differed by 0.01 e in the median, and by about 0.3 e at most, in perchlorates, where our DFT code's match a calculation with all the electrons."}, "notes": ["A Bader charge is not an oxidation state: in a salt it's usually smaller, and in an alloy it also counts how the atoms share the space.", "Our own script averages the atoms' charges, and gives any maximum of the density on a bond between two like atoms of a non-metal or metalloid to those atoms.", "The values leave out spin–orbit coupling.", "The remaining notes are on the crystal's structure and ground state.", "Few compounds of Pa have been made, so a missing competing phase is likelier than usual.", "The ground state's two gaps alone don't show whether spin–orbit coupling has inverted the bands.", "The magnetic orders were compared without spin–orbit coupling, which is strong on Os, and can change which is lowest.", "r²SCAN+U can choose the wrong magnetic order, or give one to a crystal that really has none."], "caution": "The crystal's structure or ground state is in some doubt; see the notes after the results.", "values": {"mean_charges_e": {"Cr": 1.83, "Pa": 2.93, "Os": 2.11, "O": -1.14}, "mean_basin_volumes_Å3": {"Cr": 7.8, "Pa": 15.5, "Os": 12.1, "O": 11.5}}, "structure": {"cell": {"a": 5.276, "c": 8.639}, "sites": [["Cr", "2c", "1/3", "2/3", 0.25], ["Pa", "2d", "2/3", "1/3", 0.25], ["Os", "2b", 0, 0, 0], ["O", "12i", 0.0267, 0.3361, 0.1249]], "relaxed_in": "r²SCAN+U (U = 1 eV on Cr)", "starting_structure": "a calculated one from the Alexandria database"}, "ground_state": {"method": "r²SCAN+U", "program": "our DFT code", "energy_above_hull_meV_per_atom": 212, "magnetic_order": "ferrimagnetic", "kind_of_order_is_decided_in_this_method": false}, "notes_on_the_results": {"notes": ["The remaining notes are on the crystal's structure and ground state.", "The magnetic order is undecided, since the states that were compared may fill their orbitals differently.", "In its magnetic order, a distortion strains the crystal by up to 0.8% and shifts atoms by up to 0.03 Å, which is averaged out in the structure that is given.", "The crystal has moments on Os, which has no U, and in our tests on such compounds so narrow a gap in r²SCAN+U was typically a seventh of HSE06's."]}, "run_times": {"this_property": ["Our DFT code, r²SCAN+U single point with Bader charges (18 atoms, 180 k-points, spin-polarised): 54 s on 16 vCPUs (Intel Xeon)."]}}